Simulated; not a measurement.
{"formula": "YSc3", "space_group": "Imm2", "property": "plasma frequency and Fermi velocity", "method": {"name": "r²SCAN", "program": "The DFT code and BoltzTraP2 26.3.1", "known_error": "In our tests on 28 metals, its plasma frequencies missed the measured ones by 13% in the median and were mostly too high, most of all in the magnets Fe and FeSn, at 1.7 and 2.6 times the measured."}, "notes": ["BoltzTraP2 interpolated the bands from 308 irreducible k-points. The sums over the Fermi surface are at 300 K, without spin–orbit coupling. The plasma frequency is Drude's, unscreened. All electrons are taken to have one mean free path λ, which isn't calculated. Correlations that make electrons heavier are left out.", "These are the figures of the magnetic order that is given, and can change much with that order.", "The remaining notes are on the crystal's structure and ground state.", "r²SCAN can give a metal moments that are too large, or that the real one lacks, and can choose the wrong order."], "caution": "The crystal's structure or ground state is in some doubt; see the notes after the results.", "structure": {"cell": {"a": 3.389, "b": 10.956, "c": 5.839}, "sites": [["Y", "2a", 0, 0, 0], ["Sc", "2b", 0, 0.5, 0.0054], ["Sc", "4d", 0, 0.2454, 0.3394]], "relaxed_in": "r²SCAN", "starting_structure": "a calculated one from the Alexandria database"}, "values": {"plasma_frequency_eV": 2.67, "rms_fermi_velocity_1e5_m_per_s": 2.97, "resistivity_times_mean_free_path_1e-16_ohm_m2": 21.4, "lowest_plasma_frequency_eV": 2.33, "highest_plasma_frequency_eV": 3.09, "resistivity_times_mean_free_path_along_best_axis_1e-16_ohm_m2": 16.2, "resistivity_times_mean_free_path_along_worst_axis_1e-16_ohm_m2": 28.7, "spin_polarisation_of_current_percent": 12}, "ground_state": {"method": "r²SCAN", "program": "dft", "energy_above_hull_meV_per_atom": 40, "magnetic_order": "ferromagnetic"}, "notes_on_the_results": {"notes": ["The plasma frequency is 3.09 eV along b, 2.53 along a and 2.33 along c, with a root mean square of 2.67.", "The resistivity times λ is 16.2 × 10⁻¹⁶ Ω m² along b, 23.1 along a and 28.7 along c, with a harmonic mean of 21.4.", "The mean plasma frequency is 2.00 eV for the majority spin and 1.77 eV for the minority spin, which add in squares. In these sums the two spins have 0.37 and 0.47 states per eV and atom, with root-mean-square velocities of 3.35 and 2.63 × 10⁵ m/s. With one relaxation time, the current's spin polarisation is 12%, in favour of the majority spin.", "The remaining notes are on the crystal's structure and ground state.", "Another structure of this formula, one built by analogy with a form of Lu₃Y, in space group P6_3/mmc, lies 16 meV per atom below the crystal."]}, "run_times": {"this_property": ["r²SCAN single point with band energies, 3 runs (4 atoms, 1,920 k-points, spin-polarised): from 32 s (bands at 135 k-points) to 45 s (bands at 320 k-points) on 16 vCPUs (AMD EPYC), summing to 1.9 min.", "BoltzTraP2, band interpolation and Boltzmann transport, 2 runs (4 atoms): 6 s (10 bands, 135 irreducible k-points) and 6 s (11 bands, 308 irreducible k-points) on 4 vCPUs (AMD EPYC).", "Together these used 30 vCPU-minutes."]}}